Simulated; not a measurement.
{"property": "core-level binding energies and their shifts (XPS)", "surface": "bare Ir(111)", "species": "What this step leaves on the surface.", "step": "Dissociative adsorption, on bare Ir(111): TaCl₅ dissociates at its bond to Cl", "equation": "TaCl₅ → TaCl₄* + Cl*", "notation": "A star marks what is bound to the surface.", "molecules": ["TaCl₅, tantalum pentachloride"], "structure_from": "r²SCAN+rVV10 in our DFT code relaxed it, after a search with a learned potential. In that functional the step's energy is -3.13 eV, where a negative one is downhill. That doesn't show that the step occurs, and the product may have lower forms.", "series": ["Core levels after a step on several surfaces: TaCl₅ dissociates at its bond to Cl, changing the surface", "Core levels after a step on bare Ir(111): MCl₅ dissociates at its bond to Cl, changing the central atom M", "Core levels after a step on bare Ir(111): TaL₅ dissociates at its bond to L, changing the ligand L"], "slab": "The slab was cut from the bulk crystal, with 4 atomic layers. The lowest 2 are held at the bulk's places. Here its cell has 64 Ir, Ta and 5 Cl in all, on 1.02 nm², which makes 0.98 of the added species per nm².", "definition": "A binding energy is the energy that takes one electron out of that atom's core shell, with the other electrons relaxed and the nuclei held, as in the main line of an X-ray photoelectron spectrum (XPS). It counts from the Fermi level. For a shift from a gas, the clean face's work function is added. A shift is this line less the other, so that a positive one is a higher binding energy. Its initial-state part is the change in the depth of the shell's Kohn–Sham level without a hole, and its final-state part is the rest, which is negative where the hole is better screened. Satellites, multiplets and vibrations are left out.", "method": "Plane-wave PAW DFT in VASP 6.6.1, in r²SCAN, RPBE and PBEsol, all on that one structure, with a cutoff of 450 eV, real-space projectors, Gaussian smearing of 0.15 eV, a shifted 3×3 mesh, and the Coulomb kernel cut off across the vacuum. The PAW files are Ir, Ta_pv and Cl_GW. Each energy is the difference of two self-consistent total energies, with and without the hole (ΔSCF). The hole is spherical and has no spin, and the rest of the core is frozen. The runs have no spin. The electron goes to the Fermi level. Our own classical correction, for a charge and its mirror image with the calculated dipole, takes out the repulsion of the hole's periodic images. Charges are Bader's, from critic2, and count the hole's own. They're only a rough guide to a shift, since a hole makes its atom's basin swell, and the border between two atoms of one element moves easily. So a species' gain of Bader electrons overstates what the hole draws from the slab, most of all where its atom is bonded to the surface. A bond here is a distance within about 0.4 Å of the sum of two covalent radii.", "scale": "The calculation gives only differences, so each functional is made to match one measured line of each element, which no shift depends on: Ta 4f7/2 at 21.6 eV from the Fermi level in tantalum (as given by the X-Ray Data Booklet); Cl 2p3/2 at 207.39 eV in HCl gas (as given by Beach, 1985); Ir 4f7/2 at 60.8 eV from the Fermi level in iridium (as given by the X-Ray Data Booklet).", "known_errors": "Our lab check was on faces of metals, clean and with atoms or small molecules. r²SCAN missed 19 measured shifts of the substrate's own top atoms by 0.07 eV on average, or 20% of their mean size (RPBE by 0.06 eV and PBEsol by 0.06 eV), and by 0.1 at most, and had the right sign in 15 of the 15 of 0.2 eV or more. It missed 34 binding energies by 0.20 eV on average, or 0.05% (RPBE by 0.26 eV and PBEsol by 0.27 eV), and by 0.7 at most. In a change of those from one species or surface to another it missed by 0.29 eV, or 23% of the changes' mean size. That met our own marks. It had no case like this one, with such a species on this sort of substrate, so these values' errors may be larger. A transition metal's own line in a compound is less sure: r²SCAN missed 6 measured shifts of Ti, Cr, Fe and Co between gases by 0.45 eV on average, or 18% (HSE06 by 0.30 eV). The scale of Ta is set in a metallic crystal, and carries over to other materials less well. On such scales r²SCAN's binding energies of gases were off from measurements by -0.1 to +0.1 eV for Sn, -1.2 to -0.3 eV for Ti, -1.1 to -0.3 eV for Cr, +0.3 to +0.4 eV for Fe and +0.2 to +0.9 eV for Co (at most 0.3%), and no other element was tested. A distance between such a line and another element's has that error too, and shifts between like compounds should be surer. On the molecules by which we chose the PAW files, r²SCAN's shifts differed on average from those of all-electron PySCF, whose whole core relaxes, by 0.19 eV for Ta (6%; 3 molecules; 0.07 eV in the final-state part alone) and 0.09 eV for Cl (3%; 7 molecules; 0.03 eV in the final-state part alone). No all-electron calculation has tested the frozen core of Ir. In tests on Al, Cu or Ru, a line moved by 0.02 eV on average and 0.07 at most with the holes twice as far apart, at the same coverage (6 holes, in PBEsol); by 0.01 eV on average and 0.02 at most with a finer k-mesh (6 holes, in PBEsol); by 0.04 eV on average and 0.14 at most with a cutoff of 600 eV and exact projectors (6 holes, in r²SCAN). At the top of a tall species the holes' distance moved one by 0.11 eV. No thicker slab of a metal was tested. No shift of a surface species from a free molecule was checked against measurements, and such a one also has the error of the face's vacuum level. The lines are for this coverage, and include the field of the species in the other cells. In three PBEsol tests outside metals, a quarter of the coverage moved a line by 0.14 to 0.37 eV, or 14 to 27% of the species' change to the vacuum level. A line also depends on its structure: bonds 0.02 Å shorter moved one molecule's Hf 4f by 0.22 eV.", "substrate": {"about": "Its own lines are of a hole in a supercell of 64 atoms of the bulk crystal, at the slab's calculated lattice. The scales' crystals have lattices of their own, so even a pure metal's line can differ a little from the one that sets its scale.", "binding_energy_eV": {"Ir 4f7/2": {"r²SCAN": 60.81, "RPBE": 60.81, "PBEsol": 60.81}}, "clean_face's_work_function_eV": {"r²SCAN": 5.56, "RPBE": 5.35, "PBEsol": 5.64}, "work_function_with_the_species_in_r²SCAN_eV": 5.19}, "lines": [{"line": "Ta 4f7/2", "atom": "Ta1", "which_is": "Ta in Cl4Ta, bonded to 4 Cl, and to 3 Ir of the surface", "atoms_like_it_with_itself": 1, "bond_lengths_ang": {"Cl": [2.29, 2.42, 2.43, 2.44], "surface Ir": [2.39, 2.86, 3.21]}, "height_over_the_clean_face's_outermost_heavy_atom_ang": 2.3, "binding_energy_eV": {"r²SCAN": 24.47, "RPBE": 24.21, "PBEsol": 24.14}, "shifts": [{"from": "free TaCl5's Ta bonded to 5 Cl", "eV": {"r²SCAN": -3.81, "RPBE": -3.74, "PBEsol": -3.47}, "initial-state_part_in_r²SCAN_eV": -0.82, "final-state_part_in_r²SCAN_eV": -2.99}], "in_r²SCAN": {"bader_charge_without_and_with_the_hole_e": [2.08, 1.6], "species'_gain_of_bader_electrons_with_the_hole": 1.24, "correction_for_the_hole's_images_already_included_eV": 0.0}}, {"line": "Cl 2p3/2", "atom": "Cl2", "which_is": "Cl, bonded to 3 Ir of the surface", "atoms_like_it_with_itself": 1, "bond_lengths_ang": {"surface Ir": [2.48, 2.5, 2.51]}, "height_over_the_clean_face's_outermost_heavy_atom_ang": 1.9, "binding_energy_eV": {"r²SCAN": 198.72, "RPBE": 198.8, "PBEsol": 198.86}, "shifts": [{"from": "free TaCl5's Cl bonded to Ta (the mean of 5 such atoms, at 205.97 eV in r²SCAN, which lie from 205.54 to 206.26)", "eV": {"r²SCAN": -1.69, "RPBE": -1.7, "PBEsol": -1.47}, "initial-state_part_in_r²SCAN_eV": 1.36, "final-state_part_in_r²SCAN_eV": -3.05}], "in_r²SCAN": {"bader_charge_without_and_with_the_hole_e": [-0.36, 0.01], "species'_gain_of_bader_electrons_with_the_hole": 0.69, "correction_for_the_hole's_images_already_included_eV": 0.0}}, {"line": "Cl 2p3/2", "atom": "Cl3", "which_is": "Cl in Cl4Ta, bonded to Ta, and to Ir of the surface", "atoms_like_it_with_itself": 3, "bond_lengths_ang": {"Ta": [2.42], "surface Ir": [2.49]}, "height_over_the_clean_face's_outermost_heavy_atom_ang": 2.6, "binding_energy_eV": {"r²SCAN": 198.68, "RPBE": 198.72, "PBEsol": 198.74}, "shifts": [{"from": "free TaCl5's Cl bonded to Ta (the mean of 5 such atoms, at 205.97 eV in r²SCAN, which lie from 205.54 to 206.26)", "eV": {"r²SCAN": -1.73, "RPBE": -1.79, "PBEsol": -1.58}, "initial-state_part_in_r²SCAN_eV": 0.74, "final-state_part_in_r²SCAN_eV": -2.47}], "in_r²SCAN": {"bader_charge_without_and_with_the_hole_e": [-0.5, 0.0], "species'_gain_of_bader_electrons_with_the_hole": 0.69, "range_of_the_like_atoms'_initial-state_shifts_from_this_one_eV": [-0.07, 0.07], "correction_for_the_hole's_images_already_included_eV": -0.01}}, {"line": "Cl 2p3/2", "atom": "Cl4", "which_is": "Cl in Cl4Ta, bonded to Ta", "atoms_like_it_with_itself": 1, "bond_lengths_ang": {"Ta": [2.29]}, "height_over_the_clean_face's_outermost_heavy_atom_ang": 3.8, "binding_energy_eV": {"r²SCAN": 198.47, "RPBE": 198.52, "PBEsol": 198.5}, "shifts": [{"from": "free TaCl5's Cl bonded to Ta (the mean of 5 such atoms, at 205.97 eV in r²SCAN, which lie from 205.54 to 206.26)", "eV": {"r²SCAN": -1.93, "RPBE": -1.99, "PBEsol": -1.82}, "initial-state_part_in_r²SCAN_eV": 0.03, "final-state_part_in_r²SCAN_eV": -1.96}], "in_r²SCAN": {"bader_charge_without_and_with_the_hole_e": [-0.54, 0.04], "species'_gain_of_bader_electrons_with_the_hole": 0.76, "correction_for_the_hole's_images_already_included_eV": -0.07}}, {"line": "Ir 4f7/2", "atom": "Ir5", "which_is": "surface Ir bonded to 9 Ir, and to Cl and Ta of the species", "atoms_like_it_with_itself": 2, "bond_lengths_ang": {"Ir": "2.68 to 2.84", "species Cl": [2.47], "species Ta": [2.86]}, "height_over_the_clean_face's_outermost_heavy_atom_ang": 0.1, "binding_energy_eV": {"r²SCAN": 60.5, "RPBE": 60.5, "PBEsol": 60.51}, "shifts": [{"from": "the substrate's own line", "eV": {"r²SCAN": -0.31, "RPBE": -0.31, "PBEsol": -0.3}, "initial-state_part_in_r²SCAN_eV": -0.34, "final-state_part_in_r²SCAN_eV": 0.03}], "in_r²SCAN": {"bader_charge_without_and_with_the_hole_e": [-0.06, -0.2], "range_of_the_like_atoms'_initial-state_shifts_from_this_one_eV": [0.0, 0.05], "correction_for_the_hole's_images_already_included_eV": 0.0}}, {"line": "Ir 4f7/2", "atom": "Ir6", "which_is": "surface Ir bonded to 9 Ir, and to Ta of the species", "atoms_like_it_with_itself": 1, "bond_lengths_ang": {"Ir": "2.65 to 2.84", "species Ta": [2.39]}, "height_over_the_clean_face's_outermost_heavy_atom_ang": 0.1, "binding_energy_eV": {"r²SCAN": 60.69, "RPBE": 60.66, "PBEsol": 60.64}, "shifts": [{"from": "the substrate's own line", "eV": {"r²SCAN": -0.12, "RPBE": -0.15, "PBEsol": -0.16}, "initial-state_part_in_r²SCAN_eV": -0.37, "final-state_part_in_r²SCAN_eV": 0.25}], "in_r²SCAN": {"bader_charge_without_and_with_the_hole_e": [-0.38, -0.5], "correction_for_the_hole's_images_already_included_eV": 0.0}}, {"line": "Ir 4f7/2", "atom": "Ir7", "which_is": "surface Ir bonded to 9 Ir, and to Cl of the species", "atoms_like_it_with_itself": 4, "bond_lengths_ang": {"Ir": "2.63 to 2.78", "species Cl": [2.5]}, "height_over_the_clean_face's_outermost_heavy_atom_ang": 0.0, "binding_energy_eV": {"r²SCAN": 60.43, "RPBE": 60.44, "PBEsol": 60.46}, "shifts": [{"from": "the substrate's own line", "eV": {"r²SCAN": -0.38, "RPBE": -0.37, "PBEsol": -0.35}, "initial-state_part_in_r²SCAN_eV": -0.37, "final-state_part_in_r²SCAN_eV": -0.01}], "in_r²SCAN": {"bader_charge_without_and_with_the_hole_e": [0.06, -0.1], "range_of_the_like_atoms'_initial-state_shifts_from_this_one_eV": [-0.02, 0.09], "correction_for_the_hole's_images_already_included_eV": 0.0}}], "agreement_of_the_functionals": {"shifts_whose_sign_they_agree_on": 7, "shifts_whose_sign_they_disagree_on": 0, "their_mean_span": "0.15 eV, or 10% of the shifts' mean size"}, "clean_face's_top_atoms'_binding_energies_in_r²SCAN_eV": ["Ir bonded to 9 Ir, 0.0 Å deep: 60.34", "Ir bonded to 12 Ir, 2.2 Å deep: 60.96"], "structure": {"about": "In Å, with z along the outward normal. The atoms with lines are numbered, and the rest of the species and the slab's nearest atoms follow.", "cell_ang": [[10.844, 0.0, 0.0], [-5.422, 9.391, 0.0], [0.0, 0.0, 21.0]], "atoms": ["Ta1 0.00 0.00 0.00", "Cl2 -5.02 -2.31 -0.34", "Cl3 1.95 -1.41 0.31", "Cl4 0.85 1.51 1.50", "Ir5 -0.99 -1.59 -2.16", "Ir6 0.43 0.87 -2.18", "Ir7 -6.40 -1.52 -2.27", "Cl -2.21 0.98 0.29", "Cl -1.21 -2.09 0.26", "Ir -3.67 -1.53 -2.27", "Ir 1.77 -1.56 -2.17", "Ir -2.34 0.84 -2.19", "Ir -5.03 -3.93 -2.25", "Ir -7.73 -0.76 -4.41", "Ir 1.76 3.15 -2.28", "Ir -2.30 -3.93 -2.30", "Ir -6.38 -3.10 -4.46", "Ir -5.02 -0.75 -4.46", "Ir -0.96 3.18 -2.29", "Ir 3.12 0.85 -2.29", "Ir -2.31 -0.76 -4.37", "Ir 0.40 -3.92 -2.29", "Ir -5.04 0.85 -2.29", "Ir -0.96 1.59 -4.45", "Ir 1.75 1.59 -4.48", "Ir 0.39 -0.76 -4.41", "Ir -0.95 -3.10 -4.46", "Ir -7.76 -3.91 -2.29"]}, "run_times": ["the ground state of a slab in VASP, in PBEsol and then RPBE and then r²SCAN (70 atoms): 1,555 s on 16 vCPUs (AMD EPYC).", "a core hole of a slab in VASP, in PBEsol and then RPBE and then r²SCAN, 7 runs (70 atoms): 1,861 to 2,715 s each on 16 vCPUs (AMD EPYC, Intel Xeon)."]}